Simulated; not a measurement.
{"formula": "Hf3Pt12Sn", "space_group": "P4/mmm", "property": "optical response and colour of a metal", "method": {"name": "r²SCAN", "program": "dft", "known_error": "In our tests on 21 metals, its reflectance near 633 nm missed the measured one by 4 percentage points in the median, but by 19 to 28 in copper, TiN and AuAl₂, and in an earlier test by 38 in VN."}, "notes": ["The spectrum is that of independent particles, without local fields or spin–orbit coupling. The free electrons' damping isn't calculated, but taken as 0.1 eV. The transitions between bands are smeared by 0.1 eV, and their lifetimes, which would smooth peaks and dips, are left out.", "A reflectance is a flat surface's at normal incidence, and the colour is that of its mirror reflection in daylight. They and ε are means over polarisations. The film is free-standing and has that mean ε, and the sunlight is AM1.5G. The sphere is far smaller than the wavelength, and a value for a range is a mean over photon energy. The dip is the lowest clear local minimum from 390 to 750 nm, and its place is only rough.", "The lowest plasmon is taken as the first energy at which ε₁ rises through zero with an ε₂ under 2, or under 5 if that zero is sharp. The strongest peak of energy loss can lie far higher. Over 8 eV ε₁ often grazes zero, so the plasmon can be many eV wide, and another zero could have counted. Its energy hasn't been tested against measurement."], "values": {"unscreened_plasma_energy_of_free_electrons_eV": 1.66, "least_unscreened_plasma_energy_over_polarisations_eV": 0.99, "polarisation_of_plasmon_and_onset": "across c", "lowest_plasmon_eV": 13.43, "interband_onset_eV": null, "reflectance_percent": {"450 nm": 59, "550 nm": 56, "633 nm": 60, "650 nm": 60}, "permittivity_at_633_nm": {"ε1": 17, "ε2": 39}, "dip_in_reflectance": {"wavelength_nm": 520, "reflectance_percent": 54}, "interband_ε2": {"0.5 eV": 12, "0.75 eV": 14, "1 eV": 17, "1.25 eV": 25, "1.5 eV": 32, "2 eV": 38, "3 eV": 26, "5 eV": 10}, "colour_CIELAB": {"L*": 80, "a*": 4, "b*": -2, "C*": 4}, "sunlight_absorbed_by_an_opaque_piece_percent": 44, "daylight_through_a_10_nm_film_percent": 13, "width_of_hyperbolic_range_eV": 0.0, "absorption_of_a_small_sphere_in_water_um2_per_um3": {"400 to 700 nm": 7.5, "700 to 1350 nm": 1.9}, "mean_interband_ε2_from_800_to_2500_nm": 20}, "structure": {"cell": {"a": 4.009, "c": 16.077}, "sites": [["Hf", "1a", 0, 0, 0], ["Hf", "2g", 0, 0, 0.2495], ["Pt", "1c", 0.5, 0.5, 0], ["Pt", "1d", 0.5, 0.5, 0.5], ["Pt", "2h", 0.5, 0.5, 0.2487], ["Pt", "4i", 0, 0.5, 0.1242], ["Pt", "4i", 0, 0.5, 0.3713], ["Sn", "1b", 0, 0, 0.5]], "relaxed_in": "r²SCAN", "starting_structure": "a guess, made by putting other elements into another crystal's structure, and relaxing or resizing it with learned potentials"}, "ground_state": {"method": "r²SCAN", "program": "dft", "energy_above_hull_meV_per_atom": 0, "magnetic_order": "none"}, "notes_on_the_results": {"notes": ["The free electrons' plasma energy is 1.66 eV (1.9 across c and 1.0 along c). The plasmon is given for light polarised across c, where the crystal conducts best. That polarisation's ε₁ first rises through zero at 0.28 eV, but with an ε₂ of 25 that is too damped to count as a plasmon. The lowest zero that is sharp, or has little loss, is the plasmon at 13.43 eV.", "Up to 8 eV, the mean ε₂ of the transitions between bands has local peaks of 39 at 1.9 eV and 32 at 2.8 eV. For light polarised across c, the ε₂ of the transitions between bands is already over 1 at 0.3 eV, the lowest energy that is looked at, so no onset is given. A clear window, in which it stays under 1 just above the plasmon, is looked for only where the plasmon lies under 5 eV.", "At 633 nm, depending on the polarisation, it reflects 58% across c and 63% along c, a contrast of 6 points by the unrounded values.", "The absorption of a small sphere of it in water has no strong, clear peak between 0.5 and 5 eV, but rises to 51 μm² per μm³ by 5 eV. The sphere's plasmon needs ε₁ near −3.5 and a small ε₂.", "From 4.16 eV to 4.41 eV, ε₁ is negative for one polarisation and positive for another, and that is the widest of several such stretches. But to count as hyperbolic it has to be larger in size than ε₂ in both, and no such range is 0.05 eV wide. Within that stretch it comes nearest at 4.29 eV, where ε is −1.3 + 17i across c and 1.2 + 16i along c."]}, "run_times": {"this_property": ["r²SCAN single point with independent-particle optics (16 atoms, 256 k-points, 128-point k-mesh for the optics, 309 bands, k·p interpolation between the k-points): 9.1 min on 4 vCPUs (Intel Xeon)."]}}